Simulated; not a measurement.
{"material": "amorphous Sb₄₆Te₅₄", "family": "selector and phase-change alloys", "design": {"base": "Te", "second": "Sb", "second_percent": 46, "third": null, "third_percent": 0, "fourth": null, "fourth_percent": 0}, "nominal_atomic_percent": {"Sb": 46.0, "Te": 54.0}, "method": "One cell of this glass, which learned potentials quenched from the melt and DFT then relaxed. One cell's values scatter about the glass's. The melts were cooled under a load, which was chosen to bring six trial glasses near their measured densities. So fast a quench leaves more disorder than a real glass has, and the composition may really crystallise or unmix. The cells were relaxed in r²SCAN+rVV10 at one k-point, without spin, first by VASP and then more tightly by our DFT code, which moved this cell's atoms by up to 0.92 Å. The density, the neighbours, the spectrum and HSE06's levels are our DFT code's, of the cells as it left them. The moduli, the formation energy and any dielectric constant are VASP's, of the cells as VASP had left them. A cell counts as relaxed if no force is over 0.15 eV/Å. A learned potential proposes how the ions follow a strain or a field, and directions in which it slides are pinned. That can leave one cell's modulus a fifth too high. The moduli are Voigt's averages, an upper bound. Neighbours are counted within 0.4 Å of the sum of their covalent radii but not across four-membered rings, and their means are over the atoms. The mean bond length averages each kind of bond's median. The formation energy is from the elements' crystals and molecules, whose runs had their own cutoff and k-meshes, with no correction. The electrons' responses are plain r²SCAN's. The spectrum is our DFT code's, of independent electrons on a 2×2×2 mesh, with the empty bands raised by HSE06's shift. Tauc's line is fitted where α is 100,000 to 400,000 per cm. The index is at 1550 nm, from that spectrum alone. The index leaves out the defects' absorption, below the Tauc gap or under 0.25 eV in r²SCAN. A nearly gapless cell's index can be a fifth from the others'. In plain r²SCAN this cell's gap is 0.60 eV at Γ, but 0.36 eV on the spectrum's mesh, so a gap at Γ overstates its band gap.", "check_against_measurements": {"summary": "Against measurements on chalcogenide films and glasses, this method's mean error, and its root-mean-square error in a change, were: density 3% low and 4% (32 cases, and 1 with no value); Young's modulus 14% low and 20% (32 cases); index 7% high and 11% (18 cases); dielectric constant κ 4% high and 24% (8 cases, and 2 with no value); Tauc gap 22% low and 29% (27 cases). Over amorphous materials of all sorts, they were 1% high and 2% for 50 bond lengths, and 1% high and 13% for 53 coordination numbers. Between like materials the Tauc gap did no better than predicting no change. There were too few cases to judge dielectric constant κ. No formation energy or thermal conductivity was compared. The check didn't have our DFT code's relaxation, spectra and levels, so the errors with those are untested.", "properties": {"density": {"bar": "met", "least_change_taken_as_resolved": "10%"}, "Young's modulus": {"bar": "missed, with an error in a change of 20%, against a bar of 13% and 44% for predicting no change", "least_change_taken_as_resolved": "22%"}, "refractive index": {"bar": "missed, with an error in a change of 11%, against a bar of 3.5% and 22% for predicting no change", "least_change_taken_as_resolved": "13%"}, "mean bond length": {"bar": "missed, with an error in a change of 2.7% among films, against a bar of 2% and 22% for predicting no change", "least_change_taken_as_resolved": "4%"}, "mean coordination number": {"bar": "missed, with an error in a change of 13% (15% among films), against a bar of 10% and 69% for predicting no change", "least_change_taken_as_resolved": "17%"}}, "failed": {"Tauc gap, between like materials": "an error in a change of 29%, against a bar of 9% and 24% for predicting no change"}}, "atoms_in_the_cell": {"Sb": 46, "Te": 54}, "density_g_per_cm3": 5.843, "youngs_modulus_gpa": null, "mean_coordination": 2.62, "mean_bond_length_angstrom": 2.88, "formation_energy_ev_per_atom": 0.026, "refractive_index": 5.148, "tauc_gap_ev": 0.531, "bulk_modulus_gpa": null, "shear_modulus_gpa": null, "hse06_gap_between_levels_at_gamma_ev": 0.819, "failures": [], "structure_from_the_learned_potential": {"cubic_cell_side_angstrom": 15.017, "positions_angstrom": {"Sb": [[9.858, 9.864, 1.203], [6.606, 2.31, 4.566], [9.843, 5.295, 12.165], [4.724, 9.352, 5.815], [5.814, 12.056, 10.53], [11.926, 1.746, 11.913], [4.535, 13.035, 1.137], [5.552, 7.868, 11.984], [1.436, 11.429, 0.6], [14.804, 13.711, 1.352], [2.265, 1.248, 10.953], [13.393, 14.711, 13.979], [7.159, 3.724, 13.962], [4.948, 3.238, 8.246], [13.925, 0.153, 7.845], [9.714, 13.389, 7.758], [6.443, 10.947, 0.394], [12.724, 4.078, 8.331], [11.718, 12.612, 12.904], [0.149, 12.389, 10.328], [6.678, 8.502, 3.773], [5.863, 14.434, 8.833], [3.068, 4.648, 14.486], [1.324, 14.418, 4.569], [9.672, 13.777, 1.535], [3.309, 6.915, 5.306], [1.332, 1.428, 6.767], [4.1, 11.308, 3.748], [0.54, 3.106, 2.629], [14.512, 6.736, 4.137], [2.118, 0.175, 0.416], [12.417, 3.263, 4.451], [14.68, 4.827, 12.24], [11.276, 1.007, 0.548], [14.095, 9.614, 0.207], [1.949, 7.571, 2.74], [4.371, 12.994, 12.997], [8.623, 8.857, 9.469], [8.564, 12.243, 11.424], [7.535, 5.775, 6.565], [1.698, 10.333, 6.944], [9.735, 14.738, 4.251], [11.262, 7.829, 11.652], [1.5, 8.613, 12.044], [10.727, 9.539, 5.26], [6.837, 14.382, 4.403]], "Te": [[0.041, 3.911, 5.727], [2.396, 10.628, 9.716], [8.776, 6.955, 14.768], [1.113, 7.578, 7.04], [7.211, 12.528, 6.822], [13.351, 5.042, 2.107], [5.105, 0.605, 11.543], [13.602, 10.588, 12.101], [10.42, 3.459, 9.985], [9.571, 2.39, 3.357], [1.447, 13.362, 12.743], [10.556, 10.979, 9.054], [4.801, 2.43, 14.965], [13.528, 9.208, 3.122], [3.005, 1.086, 2.988], [0.552, 7.207, 14.475], [13.891, 10.98, 7.557], [5.025, 6.083, 7.994], [12.373, 4.134, 13.685], [13.5, 0.862, 3.307], [3.097, 6.503, 11.139], [11.847, 11.843, 1.774], [7.578, 13.323, 13.829], [10.883, 5.474, 6.37], [9.382, 1.193, 13.424], [5.699, 6.211, 14.534], [8.402, 9.483, 12.428], [1.338, 10.703, 3.451], [10.143, 7.783, 3.116], [2.3, 14.376, 8.841], [5.8, 9.51, 9.27], [7.886, 2.794, 6.998], [7.863, 11.379, 2.855], [0.634, 2.514, 14.721], [11.623, 7.774, 14.524], [13.444, 13.111, 5.83], [3.601, 13.252, 5.871], [3.935, 2.831, 5.601], [13.684, 6.748, 10.423], [7.504, 5.937, 10.48], [6.376, 3.381, 11.078], [4.679, 8.848, 1.721], [12.227, 7.84, 6.938], [6.571, 0.02, 1.514], [6.306, 5.644, 4.023], [9.164, 4.554, 1.102], [8.247, 8.904, 6.459], [8.526, 14.978, 9.796], [3.725, 9.918, 13.367], [11.7, 1.696, 7.028], [12.106, 13.988, 10.451], [14.335, 2.41, 10.363], [2.261, 3.542, 9.228], [2.974, 4.896, 2.282]]}}, "structure_relaxed_by_dft": {"cubic_cell_side_angstrom": 15.255, "positions_angstrom": {"Sb": [[10.01, 10.162, 1.395], [6.429, 2.53, 4.42], [10.13, 5.096, 12.37], [4.83, 9.622, 5.948], [5.535, 12.302, 10.401], [12.028, 1.62, 12.223], [4.613, 13.338, 1.01], [5.77, 7.977, 12.065], [1.335, 11.499, 0.781], [15.028, 13.85, 1.36], [2.326, 1.394, 11.142], [13.987, 14.578, 14.01], [7.24, 3.786, 14.402], [5.16, 3.432, 8.418], [13.989, 15.064, 7.869], [9.82, 13.483, 7.771], [6.399, 11.057, 0.47], [12.751, 3.833, 8.48], [12.001, 12.603, 13.17], [15.178, 12.586, 10.364], [6.889, 8.779, 3.994], [5.93, 14.376, 8.364], [3.338, 5.061, 14.842], [1.357, 14.61, 4.828], [10.004, 14.017, 1.445], [3.717, 6.948, 5.766], [1.104, 1.26, 7.048], [4.261, 11.558, 3.863], [0.557, 3.134, 2.787], [14.761, 6.733, 4.42], [2.049, 0.21, 0.552], [12.605, 3.288, 4.623], [14.877, 4.621, 12.029], [11.587, 1.163, 0.859], [14.253, 9.75, 0.756], [1.977, 7.479, 2.998], [4.541, 13.482, 13.247], [8.702, 8.989, 9.656], [8.277, 12.505, 11.289], [8.004, 5.914, 6.686], [1.679, 10.422, 7.202], [9.635, 15.095, 4.122], [11.371, 7.409, 11.157], [1.824, 8.962, 13.024], [10.959, 9.682, 5.308], [6.74, 14.887, 4.119]], "Te": [[14.965, 4.046, 6.174], [2.061, 10.726, 10.033], [9.428, 7.31, 14.647], [1.314, 7.627, 7.201], [7.39, 12.656, 6.62], [13.552, 5.048, 2.35], [5.05, 0.701, 11.618], [13.666, 10.664, 12.059], [10.429, 3.107, 10.282], [9.926, 2.367, 2.854], [1.093, 13.583, 12.821], [10.574, 11.133, 9.198], [4.763, 2.642, 0.065], [13.867, 9.377, 3.508], [2.958, 1.027, 3.132], [0.813, 7.511, 0.319], [14.082, 10.938, 7.557], [5.244, 6.293, 8.179], [12.724, 4.326, 13.765], [13.882, 0.959, 3.495], [2.809, 6.74, 11.794], [12.036, 12.079, 2.129], [7.351, 13.682, 13.658], [11.008, 5.541, 6.252], [9.712, 1.231, 13.939], [5.955, 6.387, 14.742], [8.223, 9.696, 12.471], [1.527, 11.078, 3.57], [10.322, 7.976, 3.134], [2.215, 14.707, 9.073], [5.88, 9.696, 9.298], [8.166, 2.889, 6.573], [8.014, 11.693, 2.79], [0.56, 2.59, 0.008], [11.935, 8.393, 13.766], [13.607, 13.054, 5.846], [3.623, 13.376, 6.101], [4.015, 2.855, 5.871], [13.895, 6.618, 10.244], [7.661, 5.877, 10.716], [6.439, 3.463, 11.544], [4.869, 9.078, 1.848], [12.348, 7.883, 6.968], [6.646, 0.047, 1.294], [6.638, 5.939, 4.204], [9.597, 5.081, 0.99], [8.487, 9.059, 6.549], [8.448, 15.087, 9.684], [4.327, 10.28, 13.355], [11.805, 1.453, 7.095], [12.0, 14.229, 10.83], [14.454, 2.291, 10.317], [2.578, 3.708, 9.519], [3.208, 5.015, 2.449]]}}, "structure_as_vasp_had_left_it": {"cubic_cell_side_angstrom": 15.24, "positions_angstrom": {"Sb": [[10.004, 10.139, 1.352], [6.375, 2.518, 4.447], [9.978, 5.331, 12.316], [4.779, 9.564, 5.927], [5.676, 12.198, 10.473], [11.902, 1.722, 12.261], [4.63, 13.207, 1.05], [5.778, 7.985, 11.974], [1.49, 11.509, 0.741], [15.06, 13.809, 1.312], [2.3, 1.324, 11.152], [14.01, 14.583, 13.95], [7.467, 3.821, 14.207], [5.024, 3.283, 8.446], [14.007, 15.226, 7.932], [9.832, 13.565, 7.802], [6.475, 10.98, 0.544], [12.769, 4.016, 8.521], [11.987, 12.637, 13.162], [15.073, 12.54, 10.278], [6.9, 8.754, 4.026], [5.942, 14.405, 8.541], [3.434, 4.828, 14.642], [1.385, 14.59, 4.782], [9.934, 13.947, 1.516], [3.545, 6.972, 5.528], [1.2, 1.323, 6.988], [4.205, 11.518, 3.87], [0.657, 3.115, 2.716], [14.832, 6.7, 4.286], [2.123, 0.134, 0.462], [12.669, 3.344, 4.641], [14.696, 4.727, 12.263], [11.534, 1.142, 0.879], [14.428, 9.707, 0.407], [2.093, 7.406, 2.965], [4.542, 13.287, 13.261], [8.877, 8.938, 9.695], [8.431, 12.466, 11.349], [7.735, 5.883, 6.703], [1.61, 10.421, 7.066], [9.631, 15.031, 4.205], [11.4, 7.848, 11.683], [1.837, 9.033, 12.735], [10.951, 9.655, 5.287], [6.723, 14.838, 4.219]], "Te": [[15.038, 4.094, 6.15], [2.069, 10.809, 9.863], [9.113, 7.165, 14.856], [1.255, 7.642, 7.188], [7.394, 12.727, 6.691], [13.622, 5.02, 2.24], [5.055, 0.66, 11.566], [13.614, 10.643, 12.045], [10.416, 3.299, 10.273], [9.969, 2.335, 2.94], [1.086, 13.529, 12.712], [10.617, 11.184, 9.192], [5.128, 2.57, 0.08], [13.824, 9.185, 3.116], [2.998, 1.008, 3.043], [0.822, 7.472, 14.957], [13.998, 11.021, 7.452], [5.197, 6.112, 8.227], [12.431, 4.301, 13.893], [13.878, 0.995, 3.447], [3.013, 6.857, 11.494], [12.049, 12.015, 2.082], [7.345, 13.601, 13.698], [11.026, 5.546, 6.506], [9.49, 1.327, 14.044], [5.893, 6.418, 14.554], [8.43, 9.666, 12.495], [1.456, 10.99, 3.525], [10.28, 7.948, 3.122], [2.182, 14.693, 9.008], [6.086, 9.694, 9.202], [8.005, 2.913, 6.687], [8.031, 11.634, 2.927], [0.72, 2.584, 15.159], [11.807, 8.031, 14.592], [13.584, 13.248, 5.86], [3.635, 13.385, 6.069], [3.886, 2.965, 5.726], [13.696, 6.695, 10.446], [7.558, 5.886, 10.627], [6.384, 3.317, 11.314], [4.897, 9.006, 1.858], [12.438, 7.907, 6.931], [6.681, 15.171, 1.36], [6.439, 5.927, 4.189], [9.151, 4.879, 1.237], [8.5, 9.1, 6.56], [8.474, 15.117, 9.777], [4.404, 10.274, 13.434], [11.819, 1.628, 7.131], [12.012, 14.273, 10.808], [14.374, 2.366, 10.608], [2.437, 3.668, 9.539], [3.302, 4.958, 2.26]]}}, "notes_on_the_results": {"why_null": "Values of youngs_modulus_gpa, bulk_modulus_gpa and shear_modulus_gpa that aren't known to be sound are left out."}, "run_times": ["melt and quench on a learned NEP in LAMMPS, and an anneal on PET-MAD-S 1.6, 6 runs (100 atoms): 1,187 to 1,518 s each on 4 vCPUs (AMD EPYC).", "r²SCAN+rVV10 relaxation in our DFT code, 6 runs (100 atoms): 64 to 255 s each on 8 vCPUs (AMD EPYC).", "r²SCAN optical spectrum and HSE06 levels in our DFT code, 6 runs (100 atoms): 132 to 226 s each on 16 vCPUs (AMD EPYC)."]}